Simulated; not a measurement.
{"formula": "BiSCl", "space_group": "Pnma", "property": "an insulator's gap by GW with its levels iterated, and r²SCAN's screening held", "method": {"name": "evGW₀, starting from the crystal as relaxed in r²SCAN+rVV10", "program": "VASP 6.6.1; our DFT code", "as_run": ["evGW₀, by VASP on top of our DFT code's G₀W₀, on the structure that r²SCAN+rVV10 relaxed in our DFT code, without spin–orbit coupling or phonons. The levels in G are iterated, while the orbitals and the screening stay r²SCAN's."], "by_quantity": ["band gap, least direct gap: evGW₀"], "in_general": "The quasiparticle levels are put back into the Green's function until they reproduce themselves, while the orbitals and the screening stay r²SCAN's. That suits s and p semiconductors, and fails where r²SCAN's bands are poor. Spin–orbit coupling and phonons are left out. On nine simple solids it missed measured gaps, with phonons' effect removed, by 0.1 eV on average and 0.4 at worst. Our DFT code calculates the first step and VASP the further cycles. Our own scripts extrapolate the first step in plane waves and k-points, add the cycles' change, and interpolate onto denser bands."}, "notes": ["evGW₀, by VASP on top of our DFT code's G₀W₀, on the structure that r²SCAN+rVV10 relaxed in our DFT code, without spin–orbit coupling or phonons. The levels in G are iterated, while the orbitals and the screening stay r²SCAN's."], "values": {"band_gap_by_evGW₀_in_eV": 2.94, "least_direct_gap_by_evGW₀_in_eV": 3.02}, "structure": {"cell": {"a": 7.815, "b": 3.99, "c": 9.898}, "sites": [["Bi", "4c", 0.1394, 0.25, 0.1342], ["S", "4c", 0.3225, 0.25, 0.451], ["Cl", "4c", 0.0175, 0.25, 0.6909]], "relaxed_in": "r²SCAN+rVV10", "starting_structure": "a measured one from the Crystallography Open Database"}, "notes_on_the_results": {"notes": ["Band gap by evGW₀: 2.94 eV, indirect, from a point near k = (0, 0.19, 0) to Γ. At their nearest, the two edges' k-points lie 0.30 Å⁻¹ apart. The least direct gap is 3.02 eV, at Γ. Here k is in the reciprocal axes of the conventional cell.", "Between the two edge states r²SCAN gives a gap of 2.16 eV, one step of GW from it gives 2.83 and evGW₀ gives 2.94.", "One step keeps only the share Z of the correction, 0.76 at the top and 0.80 at the bottom, and iterating the levels restores part of the rest.", "Convergence: the first step is our DFT code's, extrapolated in its k-mesh and basis, with a remainder that is fitted to higher cutoffs in small cells. What the cycles add to it is VASP's, on 8 k-points with the screening cut off at 100 eV. The numerical error is about ±0.08 eV, its largest part from the first step's extrapolations.", "Spin–orbit coupling narrows r²SCAN's gap by 0.65 eV, which isn't included."], "on_the_method": {"caveats": ["The numerical error is about ±0.08 eV, its largest part from the first step's extrapolations."], "uncertainty_of_the_calculation": {"band gap": "0.08 eV"}}}, "run_times": {"this_calculation": ["Our DFT code, G₀W₀@r²SCAN quasiparticle energies with their ground state, 4 runs (12 atoms): from 11 s (2 k-points, 757 bands, 100 eV screening cutoff) to 33 s (2 k-points, 1,557 bands, 165 eV screening cutoff) on 4 vCPUs (AMD EPYC), summing to 92 s.", "Our DFT code, G₀W₀@r²SCAN quasiparticle energies with their ground state, 2 runs (12 atoms): 37 s (20 k-points, 757 bands, 100 eV screening cutoff) and 67 s (2 k-points, 3,010 bands, 260 eV screening cutoff) on 16 vCPUs (Intel Xeon).", "Our DFT code, r²SCAN+rVV10 single point with band energies, 2 runs (12 atoms, 36 k-points): 5 s (bands at 1 k-point) and 6 s (bands at 8 k-points) on 4 vCPUs.", "Our DFT code, r²SCAN single point, 2 runs (12 atoms): 6 s (36 k-points) and 9 s (126 k-points) on 4 vCPUs (AMD EPYC).", "Our DFT code, r²SCAN single point with band energies (12 atoms, 36 k-points, bands at 68 k-points): 13 s on 16 vCPUs (Intel Xeon).", "Our DFT code, r²SCAN single point with band energies, 2 runs (12 atoms, 36 k-points): 5 s (bands at 2 k-points) and 7 s (bands at 21 k-points) on 4 vCPUs (AMD EPYC).", "Our DFT code, r²SCAN+SOC single point with band energies (12 atoms, 36 k-points, with a search for the band edges over many further k-points): 10 s on 16 vCPUs (AMD EPYC)."]}}